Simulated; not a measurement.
{"formula": "Ca6As2NS", "space_group": "P2_1/c", "property": "electric field gradients and quadrupole couplings", "method": {"name": "r²SCAN", "program": "dft", "known_error": "In our tests on 74 crystals, none a known magnet or with a U, 83 quadrupole couplings lay typically 10% from the measured ones, but small ones can be far off, and in four salts with nearly degenerate d orbitals Fe's Mössbauer splittings were mostly 1.6 to 3 times too large."}, "notes": ["The gradients are for atoms at rest. Vzz is the tensor's principal value of largest size. A coupling is the size of eQVzz/h, for the isotope's tabulated quadrupole moment Q (Stone, IAEA, INDC(NDS)-0833, 2021). A site's number counts its element's sites in the structure's order.", "The gradients are those of the magnetic state, whose order, uneven filling of the orbitals or slight distortion can give a site a gradient or an asymmetry that the structure's symmetry forbids. Where it makes a site's atoms differ, the largest is given. An NQR line leaves out the hyperfine field of that order, which would split it."], "caution": "Some of these results are doubtful; see the notes after them.", "structure": {"cell": {"a": 6.701, "b": 7.472, "c": 11.773, "beta": 124.4}, "sites": [["Ca", "4e", 0.1179, 0.0413, 0.2324], ["Ca", "4e", 0.2284, 0.7113, 0.059], ["Ca", "4e", 0.3538, 0.1746, 0.0562], ["As", "4e", 0.2848, 0.0884, 0.7488], ["N", "2a", 0, 0, 0], ["S", "2d", 0.5, 0, 0.5]], "relaxed_in": "r²SCAN", "starting_structure": "a calculated one from the Alexandria database"}, "values": {"sites": {"Ca1": {"Vzz_1e21_V_per_m2": -4.09, "asymmetry": 0.93, "isotope": "43Ca", "quadrupole_coupling_size_MHz": 4.04, "highest_NQR_line_MHz": 0.784}, "Ca2": {"Vzz_1e21_V_per_m2": -4.56, "asymmetry": 0.11, "isotope": "43Ca", "quadrupole_coupling_size_MHz": 4.5, "highest_NQR_line_MHz": 0.963}, "Ca3": {"Vzz_1e21_V_per_m2": -3.8, "asymmetry": 0.2, "isotope": "43Ca", "quadrupole_coupling_size_MHz": 3.75, "highest_NQR_line_MHz": 0.801}, "As": {"Vzz_1e21_V_per_m2": -4.07, "asymmetry": 0.35, "Vzz_axis": "towards a neighbouring Ca", "isotope": "75As", "quadrupole_coupling_size_MHz": 30.6, "highest_NQR_line_MHz": 15.6}, "N": {"Vzz_1e21_V_per_m2": -1.45, "asymmetry": 0.79, "isotope": "14N", "quadrupole_coupling_size_MHz": 0.718, "highest_NQR_line_MHz": 0.681}, "S": {"Vzz_1e21_V_per_m2": -2.58, "asymmetry": 0.91, "isotope": "33S", "quadrupole_coupling_size_MHz": 4.33, "highest_NQR_line_MHz": 2.44}}}, "ground_state": {"method": "r²SCAN", "program": "dft", "energy_above_hull_meV_per_atom": 95, "magnetic_order": "ferromagnetic", "kind_of_order_is_decided_in_this_method": false}, "notes_on_the_results": {"notes": ["By Löwdin's projections, As's p orbital along the axis of Vzz holds 1.44 electrons, and the two across it 1.42 each on average. These counts move charge from anions to cations, so they compare only between sites with like neighbours, and to about 0.03 electron. In our tests an imbalance of under 0.2 electron followed the gradient poorly.", "At Ca1, Ca2, Ca3, N and S, a coarser mesh of k-points may change the gradient by up to a quarter, or by 0.04 × 10²¹ V/m² where it is small.", "Where the asymmetry is near 1, Vzz's sign and axis say little.", "The remaining notes are on the crystal's structure and ground state.", "DFT often gives a metal weak moments that the real one lacks, so this one's may not be real."]}, "run_times": {"this_property": ["r²SCAN single point with electric field gradients, 2 runs (20 atoms, spin-polarised): 89 s (200 k-points) and 3.0 min (420 k-points) on 16 vCPUs (Intel Xeon).", "r²SCAN single point (20 atoms, 200 k-points, spin-polarised): 1.8 min on 16 vCPUs (Intel Xeon).", "Together these used 99 vCPU-minutes."]}}